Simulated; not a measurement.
{"formula": "BaPd(PO4)2", "space_group": "R-3", "property": "band gap", "method": {"name": "HSE06, without phonons or spin–orbit coupling, but for the values that name the coupling", "program": "dft", "known_error": "We have no test on such crystals, and in our tests on nine compounds of Pd, Pt or Ir without moments, none an oxide, fluoride or chloride, HSE06 missed the measured gap by 0.3 eV on average, either way."}, "notes": ["If this gap lies between the filled and the empty d levels of Pd, excitations within that shell can absorb light far below it.", "HSE06's band edges were sought on its k-mesh, at points where the ground state's bands lie at or near their edges, and where its own levels pointed to a narrower gap. So a place that symmetry doesn't fix is usually taken from those bands, and is only rough.", "Coordinates of k are in the reciprocal axes of the conventional cell."], "values": {"band_gap_eV": 3.27, "gap_type": "indirect", "valence_top_at": "near k = (0.12, 0.32, 0.15)", "conduction_bottom_at": "zone-boundary point k = (0, 0.5, 1)", "least_direct_gap_eV": 3.33, "least_direct_gap_at": "near k = (0.43, 0.07, 1)", "band_gap_with_spin_orbit_eV": 3.27}, "structure": {"cell": {"a": 4.775, "c": 23.017}, "sites": [["Ba", "3a", 0, 0, 0], ["Pd", "3b", 0, 0, 0.5], ["P", "6c", 0, 0, 0.2383], ["O", "6c", 0, 0, 0.3044], ["O", "18f", 0.0143, 0.3653, 0.8853]], "relaxed_in": "r²SCAN", "starting_structure": "a calculated one from the Alexandria database"}, "ground_state": {"method": "r²SCAN", "program": "dft", "energy_above_hull_meV_per_atom": 2, "band_gap_eV": 2.0, "magnetic_order": "none"}, "notes_on_the_results": {"notes": ["Spin–orbit coupling doesn't change the gap in r²SCAN on this structure, and so is taken not to change HSE06's."]}, "run_times": {"this_property": ["HSE06 single point with band energies (12 atoms, 64 k-points, bands at 5 k-points): 18 s on 16 vCPUs (AMD EPYC).", "r²SCAN+SOC single point with band energies (12 atoms, 64 k-points, with a search for the band edges over many further k-points): 11 s on 16 vCPUs (AMD EPYC).", "Together these used 7.7 vCPU-minutes.", "Of these, the runs added for a study of the band edges with spin–orbit coupling (methods run: r²SCAN+SOC) used 2.9 vCPU-minutes.", "A calculation may also rest on runs that weren't added for it."]}}